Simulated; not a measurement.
{"formula": "K3NbTe4", "space_group": "I-43m", "property": "spin–orbit splittings at the band edges", "method": {"name": "r²SCAN with spin–orbit coupling", "program": "dft", "known_error": "In our tests on 11 semiconductors with no atom heavier than tellurium, r²SCAN's split-off energies were typically 5% under the measured ones (in Carrier and Wei, arXiv:cond-mat/0403409), while its gaps are usually too narrow, and its spin splittings have had only one test against measurement (Sakano et al., arXiv:1205.3005)."}, "notes": ["The bands, and so the gap, were made self-consistent with spin–orbit coupling, with no atom moved.", "Coordinates of k are in the reciprocal axes of the conventional cell.", "The remaining notes are on the crystal's structure and ground state.", "Without spin–orbit coupling, a narrow gap in r²SCAN+rVV10 of a compound of Sb, Te, Hg or Tl can be too wide as well as too narrow.", "With spin–orbit coupling a gap in r²SCAN+rVV10 is usually too narrow, so it needn't be nearer the real one than the gap without."], "caution": "The crystal's structure or ground state is in some doubt; see the notes after the results.", "structure": {"cell": {"a": 8.455}, "sites": [["K", "6b", 0, 0.5, 0.5], ["Nb", "2a", 0, 0, 0], ["Te", "8c", 0.1798, 0.1798, 0.1798]], "relaxed_in": "r²SCAN+rVV10", "starting_structure": "a calculated one, made by putting other elements into a structure from the Materials Project or the Crystallography Open Database and relaxing it with the learned potential PET-OMat"}, "values": {"r²SCAN_gap_without_the_coupling_eV": 1.19, "r²SCAN_gap_with_the_coupling_eV": 1.04, "valence_top_at": "near k = (0.98, 0, 0)", "conduction_bottom_at": "near k = (0.98, 0, 0)", "valence_split_off_energy_eV": 0.43, "valence_spin_splitting_meV": 0, "conduction_spin_splitting_meV": 0}, "ground_state": {"method": "r²SCAN+rVV10", "program": "dft", "energy_above_hull_meV_per_atom": 20, "magnetic_order": "none"}, "notes_on_the_results": {"notes": ["Without the coupling, the valence edge at H is a threefold level. With it, the edge there is fourfold, counting spins, and a twofold level lies 426 meV lower, which is the split-off energy.", "Without the coupling, the conduction edge isn't a threefold level that lies clear of the other bands, so it gets no split-off energy.", "Spins at the valence edge: the band's two branches lie within 1 meV of each other. The edge lies 0.015 Å⁻¹ from H, where time reversal makes them meet, and 1.5 meV higher than the band there. That is more than the splitting, so the edge has been moved by something else, and no linear coefficient describes it.", "Spins at the conduction edge: the band's two branches lie within 1 meV of each other. At H the level is fourfold, or nearly, so no one linear coefficient describes it.", "The remaining notes are on the crystal's structure and ground state.", "The crystal lies 20 meV per atom above another structure of this formula, one built by analogy with a form of K₃NbS₄, in space group Pnma."]}, "run_times": {"this_property": ["r²SCAN single point, 2 runs (8 atoms): 6 s (32 k-points) and 7 s (5×5×5 k-mesh) on 4 vCPUs (AMD EPYC).", "r²SCAN single point with band energies, 2 runs (8 atoms, 32 k-points): 6 s (bands at 2 k-points) and 7 s (bands at 20 k-points) on 4 vCPUs (AMD EPYC).", "r²SCAN+SOC single point with band energies (8 atoms, 32 k-points, with a search for the band edges over many further k-points): 16 s on 16 vCPUs (AMD EPYC).", "Together these used 6.0 vCPU-minutes."]}}